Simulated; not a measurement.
{"formula": "AlSiCN", "space_group": "P3m1", "property": "surface energy and band edges", "of": {"face": "(0 1 -1 1)", "terminations": ["half a plane of Si, with Al at 0.37 Å beneath it as cut", "half a plane of Si, with C at 1.05 Å beneath it as cut"]}, "method": {"name": "r²SCAN on a slab", "program": "dft"}, "notes": ["The cut leaves half of one plane on each side, and a face that ends in a whole plane can have very different values.", "The cut breaks 8.5 Si–C (1.87 Å), 5.7 Al–N (1.90 Å) and 2.8 Si–N (1.81 Å) bonds per nm², for the two new faces together.", "The slab's two sides differ, so its energy and stress are their means, and any pair of numbers is in the order of the terminations.", "The slab is bare and stoichiometric. A learned potential (PET-OMat) chose its cut.", "The remaining notes are on the crystal's structure and ground state.", "The gap in r²SCAN is typically 20 to 30% too narrow, by our tests."], "caution": "Some of these results are doubtful; see the notes after them.", "structure": {"cell": {"a": 3.091, "c": 5.022}, "sites": [["Al", "1a", 0, 0, 0], ["Si", "1b", "1/3", "2/3", 0.4894], ["C", "1a", 0, 0, 0.6011], ["N", "1b", "1/3", "2/3", 0.1293]], "relaxed_in": "r²SCAN", "starting_structure": "a calculated one from the Materials Project", "slab": {"atoms": 80, "thickness_A": 23.6, "surface_cell": {"a": 5.9, "b": 6.18, "gamma": 74.8}}}, "values": {"mean_surface_energy_J_per_m2": null, "ionisation_energy_eV": null, "electron_affinity_eV": null}, "ground_state": {"method": "r²SCAN", "program": "dft", "energy_above_hull_meV_per_atom": 38, "magnetic_order": "none"}, "notes_on_the_results": {"notes": ["As cut, the slab has an electric field inside, from a polar cut or from charge that passes between its sides, and it wasn't relaxed. Another termination of this face needn't have one. Such a field tilts a slab's levels, and makes its energy depend on its thickness. So its figures are unreliable, and none is given as a value."], "on_the_method": {"known_error": "None applies, since it gives no value."}}, "run_times": {"this_property": ["The learned potential PET-OMat, first guess at the structure, which DFT may not use (4 atoms): 9 s on 4 vCPUs (Intel Xeon).", "The learned potential PET-OMat, screening and relaxations of candidate slabs, 5 runs (at most 128 atoms): from 24 s (1 face) to 3.6 min (12 faces) on 16 vCPUs, summing to 7.2 min.", "r²SCAN single point, 10 runs: from 4 s (4 atoms, 252 k-points) to 42 s (32 atoms, 28 k-points, cell with vacuum) on 4 vCPUs, summing to 3.2 min.", "r²SCAN single point, 15 runs: from 15 s (44 atoms, 16 k-points, cell with vacuum) to 78 s (80 atoms, 90 k-points, cell with vacuum) on 16 vCPUs, summing to 9.2 min.", "r²SCAN single point, 4 runs: from 4 s (4 atoms, 256 k-points) to 49 s (4 atoms, 4,950 k-points) on 4 vCPUs, summing to 2.0 min.", "r²SCAN relaxation in a fixed cell, 4 runs (cell with vacuum): from 10 s (44 atoms, 12 k-points, 4 steps) to 43 s (28 atoms, 84 k-points, 3 steps) on 16 vCPUs, summing to 1.8 min.", "HSE06 single point with band energies (4 atoms, 144 k-points, bands at 3 k-points): 6 s on 16 vCPUs (Intel Xeon).", "r²SCAN single point with band energies, 2 runs (4 atoms, bands at 1 k-point): 3 s (196 k-points) and 5 s (144 k-points) on 4 vCPUs.", "r²SCAN single point with band energies (44 atoms, 16 k-points, bands at 38 k-points, cell with vacuum): 18 s on 16 vCPUs (AMD EPYC).", "HSE06 single point, 2 runs (28 atoms, cell with vacuum): 11 s (9 k-points) and 29 s (28 k-points) on 16 vCPUs (AMD EPYC).", "r²SCAN relaxation in a fixed cell (28 atoms, 12 k-points, cell with vacuum, 5 steps): 26 s on 4 vCPUs (Intel Xeon Platinum 8488C).", "Together these used 5.5 vCPU-hours.", "These runs were for 7 cuts of its faces together."]}}